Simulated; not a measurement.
{"formula": "Nb2Fe3Rh", "space_group": "P6_3/mmc", "property": "orbital make-up of the electronic states", "method": {"name": "r²SCAN, with Löwdin's projections of the states", "program": "our DFT code", "known_error": "In our tests on 61 crystals, our DFT code and VASP agreed within 0.05 eV on a centre and 1 point on a share nine times in ten, but another choice of orbitals often changes a share by 10 to 60% of itself, and typically moves a centre by 0.1 eV, or by 0.3 for an early metal's d and 0.7 for a metal's p."}, "notes": ["Our DFT code projects the states on free atoms' orbitals, made orthogonal by Löwdin's method, and our own script averages over energy, so counts and shares are approximate.", "A shell's centre is the mean energy of the middle 80% of its filled states, over all its element's atoms, and its marks are the means around their 10% and 90% points. Its count includes its share of the bonds, so a formally empty shell has one too.", "Energies are from the Fermi level, and states are counted down to −12 eV, or −17 for Nb 4d. A shell may have gaps between its marks, so its centre is a mean and needn't be a level. Weight in a distant band can pull a mark far out, and the centre too.", "Densities of states are of both spins, and are converged to about 5%, except beside narrow peaks and in dips. Those at the Fermi level are averaged over about 0.1 eV, so beside a steep edge they take in its tail.", "The rest of the states lies in shells that aren't named, such as most elements' outer s, or in no orbital, as between the atoms. Most metals' empty p shells aren't projected on, so their neighbours' counts and shares take in part of that weight.", "The remaining notes are on the crystal's structure and ground state.", "r²SCAN puts the magnetic metals Cr, Fe and Co too low in energy beside many of their compounds, so one that has been made can seem unstable, most of all where that element is among its competing phases.", "r²SCAN can give a metal moments that are too large, or that the real one lacks, and can choose the wrong order."], "structure": {"cell": {"a": 4.918, "c": 8.134}, "sites": [["Nb", "4f", "1/3", "2/3", 0.0574], ["Fe", "6h", 0.8269, 0.6538, 0.25], ["Rh", "2a", 0, 0, 0]], "relaxed_in": "r²SCAN", "starting_structure": "a calculated one from the Alexandria database"}, "values": {"filled_shells": {"Nb 4d": {"electrons_per_atom": 4.3, "centre_eV": -2.33, "lower_mark_eV": -4.9, "upper_mark_eV": -0.4}, "Fe 3d": {"electrons_per_atom": 6.7, "centre_eV": -2.94, "lower_mark_eV": -4.9, "upper_mark_eV": -0.9}, "Rh 4d": {"electrons_per_atom": 8.2, "centre_eV": -3.55, "lower_mark_eV": -5.2, "upper_mark_eV": -1.3}}, "states_at_the_fermi_level_per_eV_per_atom": 1.01, "mean_states_per_eV_per_atom_in_ranges_from_the_fermi_level": {"−1.5 to 0 eV": 0.98, "−0.3 to 0 eV": 0.88, "0 to 0.3 eV": 1.17, "0 to 1.5 eV": 1.04}, "shares_at_the_fermi_level_percent": {"Nb 4d": 47, "Fe 3d": 31, "Rh 4d": 12, "the rest": 10}, "states_at_the_fermi_level_per_eV_per_atom_of_its_element": {"Nb 4d": 1.42, "Fe 3d": 0.63, "Rh 4d": 0.71}}, "ground_state": {"method": "r²SCAN", "program": "our DFT code", "energy_above_hull_meV_per_atom": 59, "magnetic_order": "antiferromagnetic"}, "notes_on_the_results": {"notes": ["Within 1.5 eV of the Fermi level the density of states, per eV and atom and averaged over about 0.1 eV, is highest (1.54) at +1.45 eV. Within 1.5 eV of the Fermi level it is lowest (0.65) at −0.75 eV."]}, "run_times": {"this_property": ["Our DFT code, r²SCAN single point with density of states (12 atoms, 320 k-points, 2,048-point k-mesh for the density of states, spin-polarised): 58 s on 16 vCPUs (AMD EPYC)."]}}